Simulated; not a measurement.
{"fragment": "CH3NC(CH3)NC", "formula": "C4H6N2", "face": "Ru(0001)", "about": "Part of a network of reactions for the thermal atomic layer deposition of Ru on itself. The slab was cut from the crystal at rev-vdW-DF2's lattice (a = 2.711, c = 4.276 Å), and is 6.4 Å thick, with its lowest 50% of atoms held. In rev-vdW-DF2's tests of this slab with Cl, CO and an adatom, a finer k-mesh than the energies' moved an energy of adsorption by up to 0.01 eV (0.5%), a wider cell (where the site was the same) by 0.01 eV (0.6%), and more held layers by 0.07 eV (3.3%), where the percentages are of those energies' mean size.", "method": "Plane-wave PAW DFT. rev-vdW-DF2 made the structures and vibrations, from starts that learned potentials proposed, and r²SCAN+rVV10, optB88-vdW and RPBE are single points on those structures. optB88-vdW is close kin to rev-vdW-DF2, so their agreement shows little, and RPBE has no dispersion, so it binds large fragments too weakly. A star marks what is adsorbed. Each fragment is alone in its cell on a clean face, where a film that grows is crowded and rough. Energies are electronic, with no zero-point energy unless they say so. The slab is Ru64, with its lowest 32 atoms held, in a cell of 1.02 nm² by 25 Å, with a dipole correction. Its k-mesh is 2×2 shifted for structures and 3×3 shifted for energies, which are extrapolated from a Gaussian smearing of 0.2 eV. Each energy had a search for lower electronic states. rev-vdW-DF2's also tested for a magnet, and the other methods have spin only where it found one. Free molecules and solids were relaxed in rev-vdW-DF2 too, in cells and meshes of their own, and each method has one cutoff for them and the slab. Atoms count as bonded within 1.22 times the sum of their covalent radii plus 0.1 Å, and hollows of different stacking aren't told apart. Wavenumbers are with the slab held still, so by the reduced mass the stretch of a bond to one of its atoms is too low, by up to about half where that atom is much the lighter.", "search": "The learned potential PET-MAD relaxed 64 starts, which were made by docking it at random sites. It then tried 32 changes to the lowest. Another learned potential relaxed 96 more starts. DFT relaxed 5 of the proposed structures.", "known_errors": ["Against 9 binding energies of H, O and small molecules on Ru, Rh and Ir, derived from measurements, the mean absolute error was 0.33 eV (29% of the mean size) in rev-vdW-DF2, 0.49 (43%) in r²SCAN+rVV10, 0.33 (29%) in optB88-vdW and 0.29 (25%) in RPBE. In rev-vdW-DF2, all of them were too strong. RPBE's error is mostly that of NH₃ and two alkanes, which it binds too weakly or not at all. In rev-vdW-DF2, 7 differences between them of over 0.2 eV (0.61 on average) were 25% off, and 100% had the right sign. So rev-vdW-DF2 missed our pass mark (0.2 eV and 25%, with differences under 50% off and 85% right in sign). Trends between faces are barely tested. No measured case had a halogen, a precursor or a large ligand, or was on Mo or a compound.", "A random 75 early fragments were searched again, about three times as hard and from another seed. In rev-vdW-DF2 that found a state over 0.1 eV lower (3% of a mean formation energy) in 6 of them, by at most 0.8 eV. The larger ones among them had had about 50 to 65 starts on PET-MAD, where later ones have 112."], "formation_energy_eV": {"reaction": "4 CH4(g) + 2 NH3(g) → CH3NC(CH3)NC* + 8 H2(g)", "rev-vdW-DF2": 3.69, "r²SCAN+rVV10": 4.17, "optB88-vdW": 3.65, "RPBE": 5.64, "range": "1.99 eV, 46% of their mean size (0.52 eV without RPBE)", "signs": "agree"}, "in_rev-vdW-DF2": {"bonded": "C to 3 Ru; N to 1 Ru", "bonds_to_the_slab_Å": {"C1–Ru(s)": [2.0, 2.03, 2.09], "N8–Ru(s)": [2.09]}, "own_bonds_Å": {"C1–N2": 1.32, "N2–C3": 1.34, "C3–C4": 1.5, "C3–N8": 1.34, "N8–C9": 1.45}, "bader_charge_e": -0.64, "bader_charges_e": {"C1": 0.07, "N2": -1.14, "C3": 1.0, "C4": 0.03, "N8": -1.07, "C9": 0.33}, "work_function_eV": {"clean": 5.3, "with_it": 4.43}, "d_band_centre_of_the_bonded_atoms_when_clean_eV": -1.46, "largest_move_of_a_slab_atom_Å": 0.23, "wavenumbers_cm-1": "45 82 114 175 199 218 255 287 289 369 425 463 576 585 686 816 972 1012 1043 1098 1111 1282 1319 1350 1370 1396 1418 1425 1441 1448 2630 2890 2947 2992 3002 3066", "poses_and_their_eV_above_it_on_the_structures_mesh": [["C to 3 Ru; N to 1 Ru", 0.0], ["C to 3 Ru; N to 1 Ru (×2)", 0.01], ["C to 3 Ru; N to 1 Ru; N to 2 Ru", 0.03], ["C to 3 Ru; N to 1 Ru (×2)", 0.05]], "structure_Å": "C1 0.00 0.00 1.29; N2 -0.03 -0.06 2.62; C3 0.96 -0.79 3.12; C4 1.04 -0.98 4.60; H5 0.88 -2.03 4.88; H6 0.25 -0.38 5.07; H7 2.02 -0.67 5.01; N8 1.84 -1.33 2.25; C9 2.90 -2.18 2.73; H10 3.89 -1.71 2.60; H11 2.78 -2.47 3.78; H12 2.92 -3.15 2.16; Ru(s) -1.31 -0.93 0.05; Ru(s) 1.53 -0.93 0.22; Ru(s) 0.13 1.57 0.05"}, "run_times": ["a search for a fragment's poses with the learned potential PET-MAD (76 atoms): 268 s on 16 vCPUs (AMD EPYC).", "relaxations with a learned potential, and not DFT (76 atoms): 20 s on one shared H100.", "rev-vdW-DF2 relaxation of a slab, 6 runs (64 to 76 atoms): 29 to 212 s each on 16 vCPUs (AMD EPYC).", "rev-vdW-DF2 single point on a slab, with a search for lower electronic states, 4 runs (64 to 76 atoms): 18 to 319 s each on 16 vCPUs (AMD EPYC).", "r²SCAN+rVV10 single point on a slab, with a search for lower electronic states, 2 runs (64 to 76 atoms): 115 to 148 s each on 16 vCPUs (AMD EPYC).", "optB88-vdW single point on a slab, with a search for lower electronic states, 2 runs (64 to 76 atoms): 35 to 67 s each on 16 vCPUs (AMD EPYC).", "RPBE single point on a slab, with a search for lower electronic states, 2 runs (64 to 76 atoms): 31 to 42 s each on 16 vCPUs (AMD EPYC).", "rev-vdW-DF2 force constants of an adsorbate by finite differences in the DFT code, 2 runs (76 atoms): 472 to 543 s each on 16 vCPUs (AMD EPYC)."]}